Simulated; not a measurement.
{"formula": "CrSnO2", "space_group": "P6_3/mmc", "property": "relaxed structure and formation energy", "method": {"name": "r²SCAN+U (U = 1 eV on Cr)", "program": "dft", "known_error": "On oxides and halides with a U in our tests, it missed measured formation enthalpies by 0.03 eV per atom and volumes by 1% on average. Its competing phases and elements may have used any of our builds. Put on one zero, their energies agreed within 0.13 meV per atom in nine of ten, but about one magnetic run in fifty ended in another state."}, "notes": ["A learned potential took the relaxation's first steps, and DFT finished it. No distortion of lower symmetry was looked for, except any that an order of spins or orbitals brings, so the crystal may be unstable against one.", "The values with spin–orbit coupling rest on a further run, with no atom moved and the spins started along c. All the others leave it out.", "The hull is built from a list of measured and predicted phases of these elements, in the same method. Most of those were relaxed by a learned potential and then loosely by DFT, which in a few left the potential's cell as it was.", "The energies of the metals with a U, and of O₂, F₂ and Cl₂, each have a shift that is fitted to measured formation enthalpies.", "The states at the Fermi level are averaged over about 0.1 eV.", "The formation energy is relative to Cr's fitted energy, grey Sn and O₂'s fitted energy.", "Our list of phases has no other structure of this formula, so none was compared.", "r²SCAN+U can choose the wrong magnetic order, or give one to a crystal that really has none."], "caution": "Some of these results are doubtful; see the notes after them.", "structure": {"cell": {"a": 3.062, "c": 13.098}, "sites": [["Cr", "2a", 0, 0, 0], ["Sn", "2c", "1/3", "2/3", 0.25], ["O", "4f", "1/3", "2/3", 0.075]], "relaxed_in": "r²SCAN+U (U = 1 eV on Cr)", "before_relaxation": {"source": "a calculated one from the Alexandria database", "space_group": "P6_3/mmc", "cell": {"a": 3.112, "c": 13.289}, "sites": [["Cr", "2a", 0, 0, 0], ["Sn", "2c", "1/3", "2/3", 0.25], ["O", "4f", "1/3", "2/3", 0.0751]]}}, "values": {"formation_energy_eV_per_atom": -1.757, "energy_above_hull_meV_per_atom": 96, "band_gap_eV": 0.0, "states_at_fermi_level_per_eV_per_atom": 0.09, "unenhanced_sommerfeld_coefficient_mJ_per_K2_per_mol_of_atoms": 0.21, "density_g_per_cm3": 6.33, "volume_Å3_per_atom": 13.29, "magnetic_order": "ferromagnetic", "kind_of_order_is_decided_in_this_method": false, "net_moment_μB_per_formula_unit": 2.99, "formation_energy_with_spin_orbit_eV_per_atom": -1.753, "band_gap_with_spin_orbit_eV": 0.0, "states_at_fermi_level_with_spin_orbit_per_eV_per_atom": 0.09, "dimensions_of_bonding": 3, "is_polar": false, "nearest_neighbours_Å": {"Cr–O": 2.02, "Sn–O": 2.29}, "neighbours": {"Cr": "6 O at 2.02 Å [CrO₆ octahedron, angles 82 to 98°]", "Sn": "2 O at 2.29 Å (180° apart) and 6 Sn at 3.06 Å", "O": "3 Cr at 2.02 Å and 1 Sn at 2.29 Å"}, "shortest_distances_of_other_pairs_Å": {"Cr–Cr": 3.06, "Cr–Sn": 3.72}, "lowest_mixture_of_other_formulas": [{"formula": "Cr2O3", "space_group": "R-3c", "share_of_atoms": 0.625, "formation_energy_eV_per_atom": -2.375, "structure_is_from": "the Materials Project"}, {"formula": "SnO2", "space_group": "P4_2/mnm", "share_of_atoms": 0.188, "formation_energy_eV_per_atom": -1.968, "structure_is_from": "the Materials Project"}, {"formula": "Sn", "share_of_atoms": 0.188}], "energy_above_that_mixture_meV_per_atom": 96}, "notes_on_the_results": {"notes": ["Through its 6 O, Cr shares edges with 6 Cr. That count leaves out Sn.", "The magnetic order is undecided, since the lowest states are too close to rank with confidence.", "Occupations of the d shells' natural orbitals, out of 1 for each spin, with U = 1 eV on Cr: Cr, majority 0.98 × 3, 0.32 × 2 and minority 0.23 × 2, 0.08 × 2, 0.07.", "The electrons with a U may settle in several states, and this is the lowest that a search found in this cell.", "The crystal comes out as a metal with its U, which suits insulators: a U favours moments, and an order of charges or orbitals that would open a gap can be missed."]}, "run_times": {"relaxation_and_ground_state": ["The learned potential PET-OMat, first guess at the structure, which DFT may not use (8 atoms): 12 s on 4 vCPUs (AMD EPYC).", "r²SCAN+U single point, 12 runs: from 6 s (8 atoms, 128 k-points, spin-polarised) to 24 s (8 atoms, 1,024 k-points, spin-polarised) on 4 vCPUs (AMD EPYC), summing to 2.3 min.", "r²SCAN+U single point, 9 runs (spin-polarised): from 7 s (16 atoms, 150 k-points, light settings) to 36 s (32 atoms, 256 k-points) on 16 vCPUs (AMD EPYC), summing to 2.5 min.", "r²SCAN+U search for the lowest filling of the orbitals, 2 runs (8 atoms, 50 k-points, spin-polarised, light settings): 5 to 8 s each on 4 vCPUs (AMD EPYC).", "r²SCAN+U relaxation, 3 runs (spin-polarised): from 10 s (8 atoms, 432 k-points, 6 steps) to 82 s (32 atoms, 256 k-points, 5 steps) on 16 vCPUs (AMD EPYC), summing to 2.2 min.", "r²SCAN+U single point with band energies (8 atoms, 1,024 k-points, bands at 164 k-points, spin-polarised): 13 s on 16 vCPUs (AMD EPYC).", "r²SCAN+U single point with density of states (8 atoms, 300 k-points, 2,400-point k-mesh for the density of states, spin-polarised): 8 s on 16 vCPUs (AMD EPYC).", "r²SCAN+U+SOC single point with density of states (8 atoms, 300 k-points, 2,400-point k-mesh for the density of states): 18 s on 16 vCPUs (AMD EPYC).", "Together these used 97 vCPU-minutes."]}}